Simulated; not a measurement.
{"material": "amorphous Ga₂₄Se₇₆", "nominal_atomic_percent": {"Ga": 24.0, "Se": 76.0}, "how_its_cells_were_made": "A learned potential (a NEP) cooled 6 melts of about 100 atoms (starting temperature 1200 K) at 0.7 K/ps, under 0.3 GPa, and another, PET-MAD, annealed them. VASP, in r²SCAN+rVV10 without spin, then relaxed each glass's atoms and volume at 0 K. The melts were cooled under a load, which was chosen to bring six trial glasses near their measured densities. So fast a quench leaves more disorder than a real glass has, and the composition may really crystallise or unmix.", "cell": "Number 5 of 6. One cell's values scatter about the glass's.", "atoms_in_the_cell": {"Ga": 24, "Se": 76}, "structure": {"method": "A learned potential's quench, last relaxed in r²SCAN+rVV10 by our DFT code.", "cubic_cell_side_angstrom": 14.174, "positions_angstrom": {"Ga": [[1.31, 11.47, 3.4], [5.2, 0.37, 6.21], [3.38, 11.12, 6.88], [7.6, 11.71, 12.16], [13.89, 11.84, 6.24], [6.97, 10.96, 6.31], [0.24, 9.84, 10.61], [7.64, 6.68, 4.36], [2.19, 7.99, 8.16], [8.77, 13.46, 6.38], [3.86, 7.71, 0.98], [3.35, 4.7, 14.15], [11.27, 7.76, 10.0], [6.7, 9.35, 0.98], [13.85, 6.27, 10.23], [9.97, 10.96, 0.87], [12.35, 9.81, 3.58], [6.22, 13.46, 9.66], [4.45, 5.64, 3.39], [2.87, 7.84, 11.83], [9.14, 8.34, 12.46], [10.9, 11.38, 11.39], [11.04, 4.95, 12.54], [9.94, 7.1, 1.49]], "Se": [[0.29, 9.47, 8.31], [12.38, 6.51, 8.32], [13.61, 8.76, 1.74], [13.29, 2.93, 4.1], [5.99, 4.35, 9.59], [12.77, 4.26, 10.99], [1.55, 10.33, 5.51], [2.31, 2.72, 6.65], [7.91, 3.57, 13.83], [8.75, 7.92, 6.03], [6.67, 8.7, 6.97], [2.17, 10.13, 11.88], [9.42, 13.15, 11.7], [2.82, 13.17, 2.73], [9.98, 2.83, 12.92], [12.6, 8.62, 5.65], [11.04, 2.47, 4.64], [7.39, 1.18, 5.91], [10.55, 0.32, 3.94], [1.98, 6.76, 13.93], [0.31, 2.41, 13.14], [11.44, 6.75, 4.81], [3.27, 4.75, 7.24], [4.64, 9.65, 14.09], [11.44, 12.8, 0.88], [4.04, 8.17, 3.44], [2.46, 3.21, 1.61], [5.56, 0.48, 13.92], [13.38, 6.24, 3.52], [4.27, 0.35, 8.54], [13.08, 8.08, 11.64], [7.9, 9.55, 10.78], [6.15, 1.0, 1.9], [9.62, 3.62, 8.96], [13.87, 1.2, 11.24], [3.76, 3.48, 12.14], [9.23, 5.48, 3.03], [10.03, 0.35, 1.59], [12.81, 4.37, 2.2], [8.69, 11.64, 4.85], [2.4, 12.83, 8.46], [6.36, 8.81, 3.38], [9.2, 1.34, 9.36], [7.63, 4.31, 7.93], [0.35, 13.2, 11.99], [5.53, 6.69, 9.48], [12.76, 1.7, 0.48], [5.29, 5.71, 1.07], [3.67, 1.78, 4.97], [7.94, 7.45, 0.1], [2.21, 4.81, 3.33], [11.74, 11.52, 7.31], [7.67, 11.51, 0.51], [3.45, 1.4, 13.22], [0.68, 13.86, 7.21], [13.09, 12.03, 10.45], [6.01, 5.11, 5.03], [5.4, 12.22, 11.5], [1.3, 10.06, 1.45], [10.0, 9.9, 9.55], [1.98, 6.5, 6.25], [7.65, 2.97, 1.87], [10.1, 9.32, 2.67], [2.08, 6.35, 10.03], [1.41, 13.37, 0.86], [4.95, 12.17, 5.43], [11.12, 13.79, 7.11], [9.59, 6.4, 11.13], [7.76, 12.23, 8.32], [4.1, 9.47, 8.39], [5.28, 7.55, 11.67], [11.8, 6.32, 0.2], [14.16, 0.72, 2.08], [13.15, 12.1, 3.85], [7.11, 1.41, 10.42], [10.99, 9.76, 13.2]]}}, "density": {"method": "The volume that VASP's r²SCAN+rVV10 gave after the learned potential's quench.", "known_error": "It was about 4% under the measured density in 32 chalcogenide glasses and films.", "g_per_cm3": 4.48}, "thermal_conductivity": {"method": "Calculated by the harmonic theory of Allen and Feldman, in r²SCAN+rVV10 without spin, by our plane-wave PAW DFT code. That relaxed the cell's atoms again at its volume, to 0.003 eV/Å, and found its force constants by perturbation theory, at 420 eV and Γ. They were interpolated to 4×4×4 wavevectors. The long-ranged forces of the Born charges are left out in this cell, where the filled and empty levels at that k-point, which may be a defect's, lie within 0.5 eV, and the levels there are smeared by 0.05 eV. A mode's diffusivity sums its couplings to the others by the heat flux, and we gave that sum's delta function a Gaussian's standard deviation of 0.39 meV, which is four spacings of the lower half of the modes. The modes have Bose–Einstein statistics, and the structure is frozen at every temperature. Anharmonicity, the long free paths of sound waves, any electrons' heat and a film's interfaces are left out.", "known_error": "It usually reads low, and it failed its check on changes. For about 35 chalcogenide glasses and films at room temperature, it gave a median of about 0.75 of the measured value, and 0.6 to 1.15 for eight in ten. Most bulk selenides read about 0.7, as did Ge₂Sb₂Te₅, the best-measured film, while one laboratory's films and two Te-rich glasses mostly read high. It followed the changes among bulk Ge–Ga–Se glasses, but among like tellurides it did worse than assuming none. Other temperatures are unchecked, and many such glasses soften or crystallise below 600 K.", "at_300_k_w_per_m_k": 0.153, "along_x_y_and_z_at_300_k_w_per_m_k": [0.163, 0.162, 0.134], "by_temperature_w_per_m_k": {"100 K": 0.137, "150 K": 0.146, "200 K": 0.15, "250 K": 0.152, "300 K": 0.153, "400 K": 0.154, "500 K": 0.155, "600 K": 0.155}}, "run_times": ["r²SCAN+rVV10 relaxation, perturbation theory and Allen–Feldman sums in our DFT code (100 atoms): 4,694 s on 16 vCPUs (AMD EPYC)."]}